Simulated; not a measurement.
{"formula": "C10H14N2O6S2", "space_group": "P2_1/c", "property": "refractive index and optical absorption", "method": {"name": "r²SCAN+rVV10 by independent particles, moved to HSE06's gap, without excitons, local fields, phonons or spin–orbit coupling", "program": "dft", "known_error": "In our tests on three crystals of molecules or rare-gas atoms the refractive index was 6 to 9% too high, partly because their relaxed cells are denser than the measured ones."}, "notes": ["Local fields, which are strong in a molecule or a molecular ion, would lower the index most along its bonds, and can halve the birefringence, though they hardly changed a carbonate's.", "The onsets rest on HSE06's gap, which is too narrow in such crystals, and leave out excitons, which lower a real edge and so take back much of that error, or reverse it. In our two tests, that gap lay 0.3 and 0.4 eV above the measured edge of absorption.", "Coordinates of k are in the reciprocal axes of the conventional cell.", "The remaining notes are on the crystal's structure and ground state.", "In a crystal of molecules, the gap in r²SCAN+rVV10 was typically 35 to 45% narrower than by G₀W₀ in our tests."], "structure": {"cell": {"a": 11.277, "b": 7.194, "c": 7.899, "beta": 102.53}, "sites": [["C", "4e", 0.0026, 0.1767, 0.1255], ["C", "4e", 0.0626, 0.0266, 0.5257], ["C", "4e", 0.0919, 0.2033, 0.6017], ["C", "4e", 0.1205, 0.7275, 0.4218], ["C", "4e", 0.1522, 0.6016, 0.9956], ["H", "4e", 0.0267, 0.0412, 0.1817], ["H", "4e", 0.1859, 0.2431, 0.6449], ["H", "4e", 0.19, 0.6342, 0.3962], ["H", "4e", 0.3755, 0.0871, 0.2397], ["H", "4e", 0.3827, 0.1705, 0.0426], ["H", "4e", 0.3875, 0.563, 0.5796], ["H", "4e", 0.5055, 0.0684, 0.173], ["O", "4e", 0.3149, 0.1213, 0.4261], ["O", "4e", 0.3417, 0.0154, 0.7238], ["O", "4e", 0.3759, 0.6981, -0.0017], ["N", "4e", 0.4122, 0.0665, 0.1317], ["S", "4e", 0.3083, 0.5382, 0.041]], "relaxed_in": "r²SCAN+rVV10", "starting_structure": "a measured one from the Crystallography Open Database"}, "values": {"refractive_index_at_long_wavelengths": 1.79, "electronic_permittivity": 3.2, "refractive_index_at_589_nm": 1.85, "refractive_index_at_589_nm_by_polarisation": {"at 6° from c": 1.66, "nearly perpendicular to the bc plane": 1.91, "along b": 1.96}, "birefringence_at_long_wavelengths": 0.251, "birefringence_at_589_nm": 0.302, "abbe_number": 17, "onset_of_direct_absorption_at_1_per_μm_eV": 3.74, "onset_above_band_gap_eV": 0.0, "onset_of_direct_absorption_at_10_per_μm_eV": 3.88, "direct_absorption_at_589_nm_per_μm": 0, "efficiency_of_an_ideal_solar_cell_0.5_μm_thick_by_direct_absorption_percent": 0.4}, "ground_state": {"method": "r²SCAN+rVV10", "program": "dft", "energy_above_hull_meV_per_atom": 137, "magnetic_order": "none"}, "notes_on_the_results": {"notes": ["Every transition is moved up by 0.67 eV, which makes the least direct gap 3.74 eV, as in HSE06. That is also its band gap.", "The transition across r²SCAN+rVV10's least direct gap, at the zone-boundary point k = (0.5, 0, 0), is weak: its Kane energy 2|p|²/m is 0.68 eV, as a mean over polarisations. The first transition at that point whose mean Kane energy is 1 eV or more lies 0.14 eV higher.", "Some polarisation reaches 1 per μm at 3.74 eV, and at 3.94 eV all of them do, a spread of 0.20 eV. The first polarisation lies perpendicular to the bc plane and the last along c, 89° apart.", "Up to 11 eV, the mean ε₂, smoothed by 0.1 eV, has 5 peaks, of which the lowest in energy and the most prominent are 3.0 at 4.1 eV, 5.6 at 5.0 eV, 1.8 at 5.8 eV and 2.2 at 6.9 eV."]}, "run_times": {"this_property": ["HSE06 single point with band energies (68 atoms, 12 k-points, bands at 6 k-points): 60 s on 16 vCPUs (Intel Xeon).", "r²SCAN+rVV10 single point with independent-particle optics (68 atoms, 36 k-points, 18-point k-mesh for the optics, 269 bands, k·p interpolation between the k-points): 45 s on 16 vCPUs (Intel Xeon).", "r²SCAN+rVV10 single point with independent-particle optics (68 atoms, 36 k-points, 1 k-point for the optics, 93 empty bands): 38 s on 16 vCPUs (Intel Xeon).", "Together these used 38 vCPU-minutes."]}}